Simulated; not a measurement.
{"defect": "a vacancy of O", "passivant": "2 H", "place": "5.0 Å into the amorphous Al₂O₃ from interface 1, β-Ga₂O₃(-201) under amorphous Al₂O₃", "stack": "amorphous Al₂O₃ on β-Ga₂O₃(-201)", "series": ["the passivants of one O vacancy (at O270, a vacancy of O) in a stack of amorphous Al₂O₃ on β-Ga₂O₃(-201), by the passivant", "2 H at the O vacancy of amorphous Al₂O₃ in a stack of amorphous Al₂O₃ on β-Ga₂O₃(-201), by its depth at interface 1, β-Ga₂O₃(-201) under amorphous Al₂O₃"], "model": "The clean cell has 270 atoms and is 10.6 × 10.6 Å in the plane. It repeats 14 Å of β-Ga₂O₃ and 11 Å of amorphous Al₂O₃, with no vacuum. The periodic stack has 14 Å of β-Ga₂O₃(-201), at its own lattice, and 11 Å of amorphous Al₂O₃, with two abrupt interfaces and no hydrogen. The glass was melted and quenched between the crystal's faces, with springs to keep the crystal whole, on the learned potential NEP89, and then annealed on the learned potential PET-MAD, while a restraint kept the layers from polarising along the normal. This one was chosen from 8 that r²SCAN relaxed, by their energies, gaps, built-in fields and odd coordinations. r²SCAN aged it by keeping whichever of 350 local disturbances lowered it, and relaxed its atoms and its period. It keeps a mean in-plane tension of 4 GPa, the interfaces' own included. It is one model of many possible local structures. The Al₂O₃ has partly ordered, following the crystal, with its O in five planes, so it is no true glass, though its band edges are taken as the glass's.", "method": "Plane-wave PAW DFT in our DFT code, with waves that fade out about a cutoff of 510 eV and end at 561, the one k-point (¼, ¼, ¼) and 0.01 eV of Gaussian smearing. The meta-GGA r²SCAN and the screened hybrid HSE06 each relaxed all the atoms, at a fixed lattice. The learned potential PET-MAD, which knows no charge, relaxed 52 starts of the bare defect and 154 with the passivant, and proposed their forms. Rough neutral single points, and then the relaxed states' orbitals, suggested which charges could be stable with the Fermi level between about 0.4 and 5.8 eV on HSE06's scale below. No charge past ±4 was tried, nor past ±2 in a cell that differs from the clean one only by an O atom or an added H. r²SCAN relaxed the likeliest forms, and any that were built by rule, with the charge +2, +1 or 0 when bare and +4, +2 or 0 with the passivant. In each charge that the bare defect or the passivated one held, it also relaxed any new form among the lowest two that another learned potential found from those forms and 32 or more distortions. For the bare and the passivated defect that search had two rounds, whose starts and forms are counted together, repeats included. The second had more and other distortions, and handed up to twice as many forms to r²SCAN. HSE06 relaxed the lowest of them, and further starts. Each charge's lowest state was then solved again with a free spin and a search for lower electronic states. A charge counts only if it stays at the defect, and its periodic images are removed by this study's own solution of Komsa and Pasquarello's model for layered dielectrics. The single points are only of the charges that HSE06 holds. So small a cell can't show a shallow level. A layer's band edges are calculated apart, in the same functional on a k-mesh, and lined up by the potential at its inner atoms. They are the bulk material's, and lack a thin layer's confinement, though a monolayer's are those of the lone sheet. A crystal's have r²SCAN's shift from spin–orbit coupling, which nothing else has, and a glass's lie in the tails of its bands. No energy has vibrations or temperature.", "known_errors": "Against 10 measured activation energies of H₂'s reaction with dangling bonds and of the H's loss, with zero-point terms, HSE06 was 0.35 eV off on average (16% of their size). That missed our marks, but beat predicting no change between like cases. The others' mean misses were: HISS 0.36 eV (17%), r²SCAN 0.39 eV (18%). At the Si and Ge of a channel, its barriers counted from H₂ in the gas were on average 0.33 eV too low (21%), and its energies to free an H atom 0.48 eV too high (18%). Some of the measured barriers count from H₂ dissolved in the oxide, which could move that first error by 0.1 eV (6%) either way. Those are all in Si, SiGe, SiC or SiO₂, and no other material's, passivant's or step's energy was checked. r²SCAN's anharmonic X–H stretches were on average 2.6% from 12 measured ones, some of them on free surfaces. That failed our check, as it did no better between like cases than predicting no change. Against 10 measured levels of dangling bonds at Si and SiC under SiO₂, HSE06 was 0.58 eV off on average (28% of the gap). That failed our check, as it did no better between like cases than predicting no change. On Si its +1/0 levels were on average 0.31 eV too low (28%), and its 0/−1 levels 0.13 eV too high (12%). On SiC those of a C adatom over a second-layer C, which may not be the measured centre, were 2.01 eV too high (62%). Against 46 measured levels of main-group defects in bulk crystals, placed in the middle of such stacks' channels, HSE06 gave a value for 43, and was 0.13 eV off on average (7% of the gap). That missed our marks, but beat predicting no change between like cases. Against 24 measured levels of transition metals placed likewise, HSE06 was 0.18 eV off on average (13% of the gap). That passed our check. Against 9 measured levels in insulators, which are less surely assigned, HSE06 gave a value for 7, and was 0.54 eV off on average (8% of the insulator's calculated gap), mostly too low. That missed our marks, but beat predicting no change between like cases. Against 36 measured valence offsets at insulators, HSE06 was 0.73 eV off on average (36% of their size), mostly too low. That missed our marks, but beat predicting no change between like cases. HSE06's isotropic hyperfine couplings were a median of 22% from 9 measured ones. That missed our marks, but beat predicting no change between like cases. This stack's HSE06 barrier for holes from β-Ga₂O₃ into amorphous Al₂O₃, as a mean over its interfaces, is 0.77 eV (14% of the latter layer's calculated gap) under the median of 3 laboratories' measurements, which span 0.8 eV. A 4×4 k-mesh moved r²SCAN's formation energies of seven defects by up to 0.03 eV (about 1%) in a stack on Si that is 12 Å wide, and a Si vacancy's by 0.18 eV (about 5%) in one of 11 Å. The search for forms had one round unless the method says two, and it can miss a lower one, above all in a glass. After one round, a harder search put some charge over 0.1 eV lower in r²SCAN in 18 of 70 random defects, by 0.55 eV on average (19% of those formation energies) and up to 1.3. After two, a third round did so in 8 of 50 others, by 0.47 eV on average (23% of those formation energies) and up to 1.0. A state with fewer than two unpaired electrons had our DFT code's light search for lower electronic states, and its standard one lowered none of 180 such states. In 139 defects, VASP's r²SCAN levels on the same structures differed by 0.02 eV on average (0.8% of the first layer's HSE06 gap). In 73 cases drawn at random, a wider search from another seed found a passivated form over 0.1 eV lower in r²SCAN for 21, by up to 3.44 eV (74% of its binding energy). In 69 cases, VASP's r²SCAN binding energy on the same structures differed by 0.03 eV on average (0.5%).", "notes": ["In HSE06's charge +4 the passivant has left the vacancy's neighbours, and bonds only to O259 and O234. That charge's energies and levels are those of the open vacancy with the passivant beside it.", "The lone interstitial: In HSE06's charge +1 it brings the new bonds Al183–O269, Al186–O234, Al186–O248 and O226–H271.", "In HSE06 the valence band of amorphous Al₂O₃ reaches into the gap of β-Ga₂O₃, to 0.68 eV, so a level or a Fermi level under that lies in that band.", "Bare: No vacancy was annealed. An ionic glass can close up around an ionised one, so charge +2 may reach lower forms, which would raise its levels. In two bulk cells of amorphous IGZO, anneals gained 0.5 to 0.9 eV, though much of that may have been the glass's own ageing.", "Bare: The defect may have further levels in its own layer's wider gap, since a charge whose orbital lies in the bands of β-Ga₂O₃ can't be kept on it here.", "Bare: At a level outside the gap of β-Ga₂O₃, one of the two charges would in time give its carrier to those bands. It stays at the defect here, since this thin cell's gap is wider or its own atoms hold it.", "With the passivant: The defect may have further levels in its own layer's wider gap, since a charge whose orbital lies in the bands of β-Ga₂O₃ can't be kept on it here.", "With the passivant: In charge +4 it lies 5.3 Å into the amorphous Al₂O₃ from interface 2, β-Ga₂O₃(-201) over amorphous Al₂O₃."], "conventions": "Edges, levels and orbitals count from each functional's own valence edge of β-Ga₂O₃, where that layer comes nearest to the bare defect, though a lone interstitial inside that layer counts from the edge at its own place. A built-in field makes that edge vary with depth, which moves any energy that changes the charge. A binding energy is what it takes to remove the passivant, and a reaction energy is negative where passivation gives energy off. An energy at an edge or at mid-gap has the Fermi level there in β-Ga₂O₃, and each defect in its lowest held charge. Atoms keep their numbers in the clean stack, added ones follow those, and z runs across the layers. Each near atom is at its periodic image nearest the defect, so a bond may cross the cell's edge. An IAO charge is an atom's charge in our DFT code's intrinsic atomic orbitals.", "band_edges_eV": {"HSE06": {"β-Ga₂O₃": {"valence": 0.0, "conduction": 4.19}, "amorphous Al₂O₃": {"valence": 0.68, "conduction": 6.11}}, "HISS": {"β-Ga₂O₃": {"valence": 0.0, "conduction": 5.35}, "amorphous Al₂O₃": {"valence": 0.73, "conduction": 7.24}}, "TASK": {"β-Ga₂O₃": {"valence": 0.0, "conduction": 4.22}, "amorphous Al₂O₃": {"valence": 0.72, "conduction": 6.83}}, "r²SCAN": {"β-Ga₂O₃": {"valence": 0.0, "conduction": 3.02}, "amorphous Al₂O₃": {"valence": 0.66, "conduction": 5.03}}, "G₀W₀ from HSE06, in the bulk crystal, on HSE06's scale, with no like correction to the defect's levels": {"known_error": "G₀W₀'s edges aren't shown to be better than the hybrids'. It has no vertex terms or vibrations, its gap of Si is 1.41 eV, or 26% over the 1.12 measured at room temperature, and a start from r²SCAN made seven crystals' gaps 6 to 15% narrower.", "β-Ga₂O₃": {"valence": -1.09, "conduction": 4.38}}}, "binding_energy_eV": {"against 2 free H atoms": {"with both in charge +2": {"HSE06": 4.15, "HISS": 4.17, "r²SCAN": 4.29}, "at the valence edge": {"HSE06": 10.83, "HISS": 12.24, "r²SCAN": 9.09}, "at mid-gap": {"HSE06": 6.64, "HISS": 6.89, "r²SCAN": 6.07}, "at the conduction edge": {"HSE06": 4.15, "HISS": 4.0, "r²SCAN": 4.29}}, "against 2 separate atoms of interstitial H, as found at one place 5.3 Å into the amorphous Al₂O₃": {"at the valence edge, where HSE06 gives that the charge +1": {"HSE06": -1.79, "r²SCAN": -1.73}, "at mid-gap, where HSE06 gives that the charge +1": {"HSE06": -1.79, "r²SCAN": -1.73}, "at the conduction edge, where HSE06 gives that the charge +1": {"HSE06": -0.09, "r²SCAN": -0.49}}}, "reaction_energy_at_mid-gap_eV": {"exchanging atoms with H₂ molecules": {"HSE06": -2.11, "HISS": -2.37}}, "effect on the gap of β-Ga₂O₃": {"bare, it has the charge +2 across the gap, as a fixed charge or an ionised donor; with the passivant, it has a deep level in the gap, but in charge +4 the passivant has left the vacancy": ["HSE06", "TASK", "r²SCAN"], "bare, it has a deep level in the gap; with the passivant, it has a deep level in the gap, but in charge +4 the passivant has left the vacancy": ["HISS"]}, "lowest_held_charges_as_the_Fermi_level_rises_through_that_gap": {"bare": {"HSE06": ["+2"], "HISS": ["+2", "0"], "TASK": ["+2"], "r²SCAN": ["+2"]}, "passivated": {"HSE06": ["+4", "+2"], "HISS": ["+4", "+2"], "TASK": ["+4", "+2"], "r²SCAN": ["+4", "+2"]}}, "charge_transition_levels_eV": {"bare": {"+2/+1, which are never the lowest together in HSE06": {"HSE06": 4.99, "HISS": 5.72, "TASK": 4.81, "r²SCAN": 4.1}, "+2/0": {"HSE06": 4.53, "HISS": 5.27, "TASK": 4.26, "r²SCAN": 3.7}, "+1/0, which are never the lowest together in HSE06": {"HSE06": 4.06, "HISS": 4.82, "TASK": 3.71, "r²SCAN": 3.29}}, "passivated": {"+4/+2": {"HSE06": 3.34, "HISS": 4.04, "TASK": 2.58, "r²SCAN": 2.4}}}, "agreement_of_the_functionals": {"spread_of_the_binding_energy_at_mid-gap": "0.82 eV, or 12% of HSE06's binding energy", "all_give_the_reaction_with_the_elements_one_sign": true}, "bare_at_mid-gap_in_HSE06": [{"charge": "+2", "net_spin_moment_mu_B": 0, "atoms": [{"atom": "Al166", "bonds_angstrom": {"O205": 1.729, "O250": 1.741, "O202": 1.803, "O263": 1.811}, "bond_angles_degrees": [97.0, 106.6, 108.2, 108.5, 113.9, 121.4], "iao_charge": 1.33, "iao_charge_in_the_clean_stack": 1.34}, {"atom": "Al163", "bonds_angstrom": {"O246": 1.778, "O231": 1.82, "O260": 1.853, "O250": 1.921}, "bond_angles_degrees": [91.8, 92.4, 95.2, 108.0, 130.2, 145.4], "iao_charge": 1.36, "iao_charge_in_the_clean_stack": 1.34}, {"atom": "Al162", "bonds_angstrom": {"O211": 1.795, "O230": 1.811, "O231": 1.847, "O262": 1.888}, "bond_angles_degrees": [86.0, 93.0, 100.9, 107.2, 132.8, 145.8], "iao_charge": 1.39, "iao_charge_in_the_clean_stack": 1.34}, {"atom": "Al191", "bonds_angstrom": {"O200": 1.788, "O244": 1.798, "O256": 1.835, "O263": 1.895}, "bond_angles_degrees": [92.1, 95.8, 96.5, 108.8, 116.1, 146.5], "iao_charge": 1.36, "iao_charge_in_the_clean_stack": 1.32}, {"atom": "O250", "bonds_angstrom": {"Al166": 1.741, "Al163": 1.921, "Al181": 1.997}, "bond_angles_degrees": [106.0, 116.4, 137.0], "iao_charge": -0.87, "iao_charge_in_the_clean_stack": -0.89}, {"atom": "Al196", "bonds_angstrom": {"O244": 1.784, "O224": 1.786, "O201": 1.788, "O262": 1.804}, "bond_angles_degrees": [95.9, 101.3, 105.3, 107.3, 119.1, 129.6], "iao_charge": 1.34, "iao_charge_in_the_clean_stack": 1.32}, {"atom": "O263", "bonds_angstrom": {"Al166": 1.811, "Al155": 1.831, "Al191": 1.895}, "bond_angles_degrees": [105.4, 118.9, 128.1], "iao_charge": -0.88, "iao_charge_in_the_clean_stack": -0.9}], "distances_across_the_defect_angstrom": {"Al166–Al163": 2.93, "Al163–Al162": 3.25, "Al166–Al162": 4.58}, "new_bonds_angstrom": {"Al163–O250": 1.92, "Al165–O232": 2.12, "Al166–O263": 1.81}, "broken_bonds_angstrom": {"Al191–O250": 3.01, "Al196–O263": 3.13}, "largest_move_of_a_host_atom_angstrom": {"within 5 Å": 0.94, "beyond": 0.41}, "included_correction_for_periodic_images_eV": 0.29}], "passivated_in_HSE06": [{"charge": "+4", "net_spin_moment_mu_B": 0, "atoms": [{"atom": "H271", "bonds_angstrom": {"O259": 0.958}, "iao_charge": 0.4}, {"atom": "H272", "bonds_angstrom": {"O234": 0.975}, "iao_charge": 0.38}, {"atom": "Al166", "bonds_angstrom": {"O205": 1.733, "O250": 1.736, "O263": 1.808, "O202": 1.81}, "bond_angles_degrees": [98.8, 106.0, 107.7, 109.3, 113.2, 120.8], "iao_charge": 1.33, "iao_charge_in_the_clean_stack": 1.34}, {"atom": "Al163", "bonds_angstrom": {"O246": 1.783, "O231": 1.82, "O260": 1.883, "O250": 1.91}, "bond_angles_degrees": [92.1, 92.9, 93.9, 108.2, 134.3, 143.2], "iao_charge": 1.35, "iao_charge_in_the_clean_stack": 1.34}, {"atom": "Al162", "bonds_angstrom": {"O230": 1.811, "O211": 1.824, "O231": 1.836, "O262": 1.875}, "bond_angles_degrees": [83.8, 93.6, 99.2, 111.3, 138.1, 139.1], "iao_charge": 1.38, "iao_charge_in_the_clean_stack": 1.34}, {"atom": "Al191", "bonds_angstrom": {"O244": 1.782, "O200": 1.801, "O256": 1.822, "O263": 1.903}, "bond_angles_degrees": [90.1, 96.7, 97.9, 109.9, 114.3, 145.3], "iao_charge": 1.36, "iao_charge_in_the_clean_stack": 1.32}, {"atom": "O250", "bonds_angstrom": {"Al166": 1.736, "Al163": 1.91, "Al181": 2.06}, "bond_angles_degrees": [107.2, 115.5, 137.0], "iao_charge": -0.87, "iao_charge_in_the_clean_stack": -0.89}, {"atom": "Al196", "bonds_angstrom": {"O244": 1.77, "O224": 1.782, "O201": 1.788, "O262": 1.813}, "bond_angles_degrees": [94.6, 102.6, 104.2, 108.5, 117.6, 130.3], "iao_charge": 1.35, "iao_charge_in_the_clean_stack": 1.32}], "distances_across_the_defect_angstrom": {"Al166–Al163": 2.94, "Al163–Al162": 3.28, "Al166–Al162": 4.64}, "new_bonds_angstrom": {"Al163–O250": 1.91, "Al165–O232": 2.17, "Al166–O263": 1.81, "O234–H272": 0.98, "O259–H271": 0.96}, "broken_bonds_angstrom": {"Al191–O250": 3.06, "Al196–O263": 3.16}, "largest_move_of_a_host_atom_angstrom": {"within 5 Å": 0.97, "beyond": 0.44}, "included_correction_for_periodic_images_eV": 1.25, "near_atoms_angstrom": {"Al163": [-0.21, 0.81, -0.24], "O250": [0.84, -0.72, -0.72], "O231": [-1.74, 0.02, -0.81], "O260": [-1.06, 1.65, 1.21], "Al166": [2.18, -0.79, 0.38], "O202": [1.98, 0.82, 1.17], "O246": [0.7, 2.27, -0.71], "Al162": [-2.25, -1.73, -0.59], "Al181": [0.69, -2.29, -2.04], "O211": [-0.98, -2.88, -1.22], "H271": [-2.02, -1.22, 2.29], "O221": [-0.68, 1.59, -2.88], "Al183": [2.27, 2.52, 0.25], "O205": [2.34, -2.09, 1.51], "Al161": [0.4, 0.45, -3.75], "O263": [3.72, -0.69, -0.56], "Al193": [-0.27, 3.3, -1.95], "O230": [-2.42, -2.96, 0.73], "O256": [2.03, 1.02, -3.17], "H272": [1.11, 3.0, 2.26], "Al191": [3.34, 0.4, -2.07], "O259": [-2.95, -1.18, 2.54], "O200": [3.47, 1.87, -1.04], "O234": [1.46, 3.61, 1.58], "O201": [-2.94, -0.47, -3.11], "O262": [-4.07, -1.36, -0.89], "O264": [1.2, 3.8, -3.0], "Al182": [2.33, 2.71, -3.82], "Al196": [-4.52, -1.15, -2.63], "O244": [4.81, 0.03, -3.01], "O224": [-5.29, -2.69, -3.07]}}, {"charge": "+2", "net_spin_moment_mu_B": 0, "atoms": [{"atom": "H271", "bonds_angstrom": {"O246": 0.974}, "iao_charge": 0.38}, {"atom": "H272", "bonds_angstrom": {"Al163": 1.759, "Al162": 1.816}, "bond_angles_degrees": [100.7], "iao_charge": -0.23}, {"atom": "Al166", "bonds_angstrom": {"O205": 1.73, "O250": 1.744, "O202": 1.81, "O263": 1.811}, "bond_angles_degrees": [98.1, 103.3, 106.0, 108.6, 112.0, 126.8], "iao_charge": 1.33, "iao_charge_in_the_clean_stack": 1.34}, {"atom": "Al163", "bonds_angstrom": {"H272": 1.759, "O231": 1.776, "O260": 1.839, "O246": 1.969, "O250": 2.004}, "iao_charge": 1.21, "iao_charge_in_the_clean_stack": 1.34}, {"atom": "Al162", "bonds_angstrom": {"H272": 1.816, "O211": 1.817, "O230": 1.847, "O231": 1.911, "O262": 2.029}, "iao_charge": 1.28, "iao_charge_in_the_clean_stack": 1.34}, {"atom": "Al191", "bonds_angstrom": {"O244": 1.802, "O200": 1.85, "O256": 1.877, "O263": 1.895}, "bond_angles_degrees": [89.7, 91.3, 95.8, 110.8, 112.3, 150.7], "iao_charge": 1.33, "iao_charge_in_the_clean_stack": 1.32}, {"atom": "O250", "bonds_angstrom": {"Al166": 1.744, "Al181": 1.929, "Al163": 2.004}, "bond_angles_degrees": [102.6, 117.8, 128.0], "iao_charge": -0.88, "iao_charge_in_the_clean_stack": -0.89}, {"atom": "Al196", "bonds_angstrom": {"O201": 1.786, "O224": 1.797, "O262": 1.798, "O244": 1.811}, "bond_angles_degrees": [98.7, 100.4, 103.7, 107.4, 121.4, 127.2], "iao_charge": 1.34, "iao_charge_in_the_clean_stack": 1.32}], "distances_across_the_defect_angstrom": {"Al163–Al162": 2.75, "Al166–Al163": 2.93, "Al166–Al162": 4.35}, "new_bonds_angstrom": {"Al162–H272": 1.82, "Al163–O250": 2.0, "Al163–H272": 1.76, "Al166–O263": 1.81, "O246–H271": 0.97}, "broken_bonds_angstrom": {"Al191–O250": 2.74, "Al196–O263": 3.09}, "largest_move_of_a_host_atom_angstrom": {"within 5 Å": 0.82, "beyond": 0.16}, "included_correction_for_periodic_images_eV": 0.35}], "hydrogen's_vibrations_in_r²SCAN": {"charge": "+4", "stretches_with_only_that_bond's_atoms_moving_per_cm": [{"bond": "O234–H272", "length_angstrom": 0.977, "with_H": {"harmonic": 3482, "anharmonic_fundamental": 3253}, "with_D": {"harmonic": 2535, "anharmonic_fundamental": 2413}}], "harmonic_modes_of_its_H_with_all_other_atoms_held_per_cm": [687, 756, 787, 1076, 3392, 3700], "their_zero_point_energy_eV": {"H": 0.645, "D": 0.456}}, "higher_forms_with_the_passivant": {"charge +4": {"r²SCAN": [{"eV_higher": 0.32, "net_spin_moment_mu_B": 0, "new_bonds_angstrom": {"Al163–O221": 1.87, "Al163–O250": 1.78, "Al166–O263": 1.82, "O259–H271": 0.96, "O260–H272": 0.99}, "broken_bonds_angstrom": {"Al163–O260": 2.99, "Al191–O250": 2.79, "Al193–O221": 2.37, "Al196–O263": 3.1}}, {"eV_higher": 1.86, "net_spin_moment_mu_B": 0, "new_bonds_angstrom": {"Al163–O202": 1.88, "Al163–O250": 1.9, "Al165–O232": 1.91, "Al166–O263": 1.8, "Al183–O269": 1.98, "O231–H271": 0.98, "O260–H272": 1.06}, "broken_bonds_angstrom": {"Al165–O231": 3.44, "Al183–O202": 2.6, "Al191–O250": 2.83, "Al194–O232": 2.46, "Al196–O263": 3.06}}, {"eV_higher": 2.04, "net_spin_moment_mu_B": 0, "new_bonds_angstrom": {"Al163–O221": 1.88, "Al163–O250": 1.79, "Al166–O263": 1.8, "Al183–O269": 1.94, "O202–H272": 0.99, "O260–H271": 0.98}, "broken_bonds_angstrom": {"Al163–O260": 2.99, "Al183–O202": 2.53, "Al191–O250": 2.77, "Al193–O221": 2.33, "Al196–O263": 3.05}}, {"eV_higher": 2.2, "net_spin_moment_mu_B": 0, "new_bonds_angstrom": {"O139–Al185": 2.24, "Al162–O259": 1.86, "Al163–O250": 1.9, "Al166–O263": 1.81, "Al183–O269": 1.97, "O211–H272": 0.98, "O243–H271": 0.98}, "broken_bonds_angstrom": {"Al151–O259": 3.05, "Al152–O211": 2.31, "Al183–O202": 2.41, "Al183–O243": 2.46, "Al191–O250": 2.89, "Al196–O263": 3.09}}, {"eV_higher": 2.61, "net_spin_moment_mu_B": 0, "new_bonds_angstrom": {"Al163–O202": 1.84, "Al165–O232": 1.93, "Al166–O263": 1.8, "Al183–O269": 1.95, "O231–H272": 0.98, "O250–H271": 0.97}, "broken_bonds_angstrom": {"Al165–O231": 3.17, "Al183–O202": 2.66, "Al191–O250": 2.95, "Al194–O232": 2.36, "Al196–O263": 3.13}}]}, "charge +2": {"HSE06": [{"eV_higher": 0.06, "net_spin_moment_mu_B": 0, "new_bonds_angstrom": {"Al163–H272": 1.63, "Al166–O263": 1.86, "O246–H271": 0.97}, "broken_bonds_angstrom": {"Al196–O263": 3.08}}], "r²SCAN": [{"eV_higher": 0.1, "net_spin_moment_mu_B": 0, "new_bonds_angstrom": {"Al163–H272": 1.63, "Al166–O263": 1.86, "O246–H271": 0.98}, "broken_bonds_angstrom": {"Al196–O263": 3.08}}, {"eV_higher": 0.46, "net_spin_moment_mu_B": 0, "new_bonds_angstrom": {"Al162–H272": 1.81, "Al163–O202": 2.07, "Al163–O250": 2.04, "Al163–H272": 1.77, "Al165–O232": 2.16, "Al166–O210": 1.89, "Al166–O263": 1.81, "O246–H271": 0.98}, "broken_bonds_angstrom": {"Al166–O202": 2.64, "Al179–O210": 2.51, "Al191–O250": 2.48, "Al196–O263": 3.0}}, {"eV_higher": 0.65, "net_spin_moment_mu_B": 0, "new_bonds_angstrom": {"Al163–H272": 1.7, "Al166–H272": 1.71, "O246–H271": 0.98}}, {"eV_higher": 0.7, "net_spin_moment_mu_B": 0, "new_bonds_angstrom": {"Al163–H272": 1.65, "Al166–O263": 1.88, "O250–H271": 0.97}, "broken_bonds_angstrom": {"Al196–O263": 3.13}}, {"eV_higher": 0.76, "net_spin_moment_mu_B": 0, "new_bonds_angstrom": {"Al163–H272": 1.67, "Al166–O263": 1.93, "O256–H271": 1.03}, "broken_bonds_angstrom": {"Al196–O263": 3.11}}, {"eV_higher": 1.08, "net_spin_moment_mu_B": 0, "new_bonds_angstrom": {"Al163–O232": 1.88, "Al166–H272": 1.63, "O250–H271": 0.97}, "broken_bonds_angstrom": {"Al194–O232": 2.3}}, {"eV_higher": 3.6, "net_spin_moment_mu_B": 0, "new_bonds_angstrom": {"O231–H271": 0.98, "O250–H272": 0.97}}, {"eV_higher": 3.82, "net_spin_moment_mu_B": 0, "new_bonds_angstrom": {"Al183–O269": 1.99, "O202–H272": 0.98, "O211–H271": 1.0}, "broken_bonds_angstrom": {"Al152–O211": 2.56, "Al183–O202": 2.33, "Al193–O261": 2.4}}, {"eV_higher": 3.94, "net_spin_moment_mu_B": 0, "new_bonds_angstrom": {"O250–H271": 0.97, "O260–H272": 0.98}, "broken_bonds_angstrom": {"Al181–O250": 2.33}}, {"eV_higher": 4.44, "net_spin_moment_mu_B": 0, "new_bonds_angstrom": {"O211–H272": 1.01, "O260–H271": 0.98}, "broken_bonds_angstrom": {"Al152–O211": 2.45}}]}}, "charges_tried_and_not_held_with_the_passivant": {"r²SCAN": {"0": "an electron lay in the stack's own empty states, wholly or in part"}}, "run_times": ["r²SCAN relaxation in our DFT code, 37 runs (269 to 271 atoms): 60 to 1,188 s each on 16 vCPUs (AMD EPYC, Intel Xeon, Intel Xeon 6975P-C).", "search of the defect's forms with the learned potential PET-MAD, 6 runs (269 to 271 atoms): 286 to 958 s each on 16 vCPUs (AMD EPYC, Intel Xeon).", "r²SCAN single point with a search for lower states in our DFT code, 4 runs (270 to 271 atoms): 108 to 358 s each on 16 vCPUs (AMD EPYC, AMD EPYC 9755, Intel Xeon, Intel Xeon Platinum 8488C).", "r²SCAN rough single points on the proposed forms in our DFT code, 20 runs (269 to 271 atoms): 40 to 265 s each on 16 vCPUs (AMD EPYC, AMD EPYC 9755, Intel Xeon, Intel Xeon 6975P-C).", "r²SCAN relaxation in our DFT code, 36 runs (269 to 271 atoms): 10 to 26 s each on one H100.", "relaxations with a learned potential, and not DFT, 15 runs (269 to 271 atoms): 10 to 21 s each on one shared H100.", "r²SCAN single point with a search for lower states in our DFT code, 5 runs (269 to 271 atoms): 11 to 17 s each on one H100.", "HSE06 relaxation in our DFT code (270 atoms): 278 s on 16 vCPUs (AMD EPYC).", "HSE06 single point with a search for lower states in our DFT code (270 atoms): 558 s on 32 vCPUs (AMD EPYC).", "HSE06 relaxation in our DFT code, 11 runs (269 to 271 atoms): 14 to 25 s each on one H100.", "HSE06 single point with a search for lower states in our DFT code, 8 runs (269 to 271 atoms): 35 to 41 s each on one H100.", "HISS single point with a search for lower states in our DFT code, 5 runs (269 to 271 atoms): 49 to 57 s each on one H100.", "HISS single point with a search for lower states in our DFT code (270 atoms): 734 s on 32 vCPUs (AMD EPYC).", "TASK single point with a search for lower states in our DFT code, 5 runs (269 to 271 atoms): 11 to 15 s each on one H100.", "TASK single point with a search for lower states in our DFT code (270 atoms): 107 s on 16 vCPUs (AMD EPYC).", "r²SCAN displacements of hydrogen in our DFT code (271 atoms): 1,223 s on 16 vCPUs (Intel Xeon Platinum 8488C)."]}